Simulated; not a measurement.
{"formula": "Zn3Al2SeS5", "space_group": "R3", "property": "lattice thermal conductivity", "of": {"temperature_K": 300}, "method": {"name": "the phonons' Boltzmann equation with three-phonon, four-phonon and isotope scattering, and wave-like tunnelling between branches, on forces from r²SCAN", "program": "The DFT code, phono3py 4.13 and FourPhonon 1.3, with our own scripts for the force constants", "known_error": "In our test of r²SCAN near 300 K on 44 crystals that are bonded in three dimensions, it lay typically 13% above single crystals' measured values and 50% above polycrystals', and one in ten was off by a factor of 2."}, "notes": ["Se and S are ordered here on sites with like surroundings, over which a real sample may mix them at random. The conductivity is the ordered model's. Scattering by disorder is left out, so the disordered alloy's may be several times lower, above all where it mixes unlike masses.", "The conductivity is a mean over directions, for the perfect lattice as it is at 0 K, whether or not that survives to this temperature.", "The force constants were fitted to the forces in 128 randomly displaced supercells, with Born charges found by perturbation theory with r²SCAN.", "The strongest bonds set the cubic forces' share, which says little of a loosely held atom.", "The carriers' medians are weighted by the heat that each mode carries, and that of the free path needn't be the product of the other two. These medians follow whichever modes still carry the heat, so more scattering can raise them.", "Branches are counted from the lowest at each wavevector.", "The phonons' mesh has 729 wavevectors, and a listed mode's share of the heat is that of all its equivalent wavevectors together. The modes nearest Γ also stand for the longer waves that the mesh misses, so their shares, and those of the lowest frequencies, depend on the mesh.", "Tunnelling between branches is in the conductivity, and is left out of the shares of the heat and of the medians.", "An element's sites are numbered in the order in which the structure lists them.", "Wavevectors q are in the reciprocal axes of the conventional cell.", "The remaining notes are on the crystal's structure and ground state.", "The gap in r²SCAN is typically 20 to 30% too narrow, by our tests."], "structure": {"cell": {"a": 6.637, "c": 18.379}, "sites": [["Zn", "9b", 0.0062, 0.3238, 0], ["Al", "3a", 0, 0, 0.165], ["Al", "3a", 0, 0, 0.5028], ["Se", "3a", 0, 0, 0.9435], ["S", "3a", 0, 0, 0.2894], ["S", "3a", 0, 0, 0.6277], ["S", "9b", 0.0244, 0.336, 0.1271]], "relaxed_in": "r²SCAN", "starting_structure": "a calculated one, made by putting other elements into a structure from the Materials Project or the Crystallography Open Database and relaxing it with the learned potential PET-OMat"}, "values": {"conductivity_W_per_m_K": 9.6, "conductivity_by_axis_W_per_m_K": {"a": 9.9, "b": 9.9, "c": 9.2}, "isotopically_pure_conductivity_W_per_m_K": 9.9, "conductivity_in_100_nm_grains_W_per_m_K": 3.7, "conductivity_by_axis_within_one_100_nm_grain_W_per_m_K": {"a": 3.9, "b": 3.9, "c": 3.3}, "frequency_below_which_heat_is_carried_in_100_nm_grains_cm-1": {"50%": 57, "90%": 127}, "percent_of_heat_by_the_lowest_three_branches_in_100_nm_grains": 76, "lattice_thermal_diffusivity_mm2_per_s": 5.6, "isochoric_heat_capacity_MJ_per_m3_K": 1.72, "heat_carriers": {"median_free_path_nm": 220, "median_speed_km_per_s": 2.7, "median_lifetime_ps": 68, "percent_of_heat_capacity_that_carries_half_the_heat": 0.49}, "frequency_below_which_heat_is_carried_cm-1": {"50%": 40, "90%": 75}, "percent_of_heat_by_frequency_cm-1": {"0 to 20": 16, "20 to 40": 34, "40 to 60": 30, "60 to 80": 12, "80 to 100": 1, "100 to 120": 3, "over 120": 5}, "percent_of_heat_by_branch": {"1": 34, "2": 33, "3": 24, "4": 1, "5": 0, "6": 0, "7 to 33": 8}, "modes_that_carry_the_most_heat": [{"branch": 3, "at": "q = (1/9, 0, 0)", "equivalent_wavevectors": 6, "frequency_cm-1": 31, "speed_km_per_s": 4.8, "lifetime_ps": 130, "percent_of_heat": 7.9}, {"branch": 1, "at": "q = (1/9, 0, 0)", "equivalent_wavevectors": 6, "frequency_cm-1": 18, "speed_km_per_s": 2.7, "lifetime_ps": 290, "percent_of_heat": 5.9}, {"branch": 2, "at": "q = (1/9, 0, 0)", "equivalent_wavevectors": 6, "frequency_cm-1": 19, "speed_km_per_s": 2.8, "lifetime_ps": 240, "percent_of_heat": 5.2}, {"branch": 1, "at": "q = (0, 1/9, 1/3)", "equivalent_wavevectors": 6, "frequency_cm-1": 24, "speed_km_per_s": 2.7, "lifetime_ps": 170, "percent_of_heat": 3.0}, {"branch": 3, "at": "q = (0, 1/9, 1/3)", "equivalent_wavevectors": 6, "frequency_cm-1": 45, "speed_km_per_s": 4.7, "lifetime_ps": 54, "percent_of_heat": 2.9}, {"branch": 3, "at": "q = (1/9, 0, 1/3)", "equivalent_wavevectors": 6, "frequency_cm-1": 45, "speed_km_per_s": 4.7, "lifetime_ps": 54, "percent_of_heat": 2.9}, {"branch": 1, "at": "q = (1/9, 0, 1/3)", "equivalent_wavevectors": 6, "frequency_cm-1": 24, "speed_km_per_s": 2.7, "lifetime_ps": 150, "percent_of_heat": 2.6}, {"branch": 1, "at": "q = (0, 0, 1/3)", "equivalent_wavevectors": 2, "frequency_cm-1": 16, "speed_km_per_s": 2.7, "lifetime_ps": 330, "percent_of_heat": 2.4}], "heat_capacity_weighted_anharmonic_linewidth_percent_of_frequency": 1.3, "cubic_forces_at_classical_thermal_displacements_percent_of_harmonic": 19, "four_phonon_percent_of_heat_carrying_phonons_scattering": 9, "tunnelling_percent_of_conductivity": 1}, "ground_state": {"method": "r²SCAN", "program": "dft", "energy_above_hull_meV_per_atom": 28, "magnetic_order": "none"}, "notes_on_the_results": {"notes": ["The conductivity would be 10% higher without four-phonon scattering, and 1% lower in the relaxation-time approximation.", "Our own correction for the longest sound waves, which phono3py's mesh samples poorly, gives 17% of the conductivity.", "The grains' walls are taken to scatter every phonon. The conductivity in grains includes 0.13 W/(m K) of tunnelling, which was calculated again with the walls' scattering added to the modes' widths. The values by axis within one grain include tunnelling.", "By the fitted force constants, the lowest optical mode at Γ is 80 cm⁻¹, with 43% of its kinetic energy on Zn, 28% on S (27% on S3), 16% on Se and 13% on Al; and the lowest mode of the waves that double the cell, at q = (0, 0, 3/2), is 53 cm⁻¹, moving the atoms mostly perpendicular to c, with 59% of its kinetic energy on Zn, 26% on Se and 15% on S. A mode can be low because its atoms are heavy, so these shares needn't show which atom is held most loosely.", "A separate calculation of its harmonic spectrum, by frozen waves, found no imaginary mode at its own wavevectors."]}, "run_times": {"this_property": ["Drawing of randomly displaced supercells: 2 s on 4 vCPUs (AMD EPYC).", "r²SCAN single point, 106 runs: from 7 s (55 atoms, 6 k-points) to 16 s (33 atoms, 32 k-points) on 16 vCPUs (AMD EPYC), summing to 19 min.", "r²SCAN single point, 26 runs (33 atoms): from 18 s (9 k-points) to 27 s (12 k-points) on 4 vCPUs (AMD EPYC), summing to 10 min.", "r²SCAN DFPT permittivity and Born charges with their ground state (11 atoms, 4×4×4 k-mesh, further k-points of its own for the field's response): 30 s on 16 vCPUs (AMD EPYC).", "phono3py and FourPhonon, phonon Boltzmann transport with three-phonon scattering and randomly sampled four-phonon processes, after a fit of force constants to given forces (11 atoms, 729 three-phonon q-points): 3.9 min on 16 vCPUs (AMD EPYC).", "Together these used 7.0 vCPU-hours."]}}